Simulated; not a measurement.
{"formula": "AgCu2GeSe4", "space_group": "I-42m", "property": "orbital make-up of the electronic states", "method": {"name": "r²SCAN, with Löwdin's projections of the states", "program": "our DFT code", "known_error": "In our tests on 61 crystals, our DFT code and VASP agreed within 0.05 eV on a centre and 1 point on a share nine times in ten, but another choice of orbitals often changes a share by 10 to 60% of itself, and typically moves a centre by 0.1 eV, or by 0.3 for an early metal's d and 0.7 for a metal's p."}, "notes": ["Our DFT code projects the states on free atoms' orbitals, made orthogonal by Löwdin's method, and our own script averages over energy, so counts and shares are approximate.", "A shell's centre is the mean energy of the middle 80% of its filled states, over all its element's atoms, and its marks are the means around their 10% and 90% points. Its count includes its share of the bonds, so a formally empty shell has one too.", "Energies are from the Fermi level, and states are counted down to −12 eV, or −17 for Ge 4s, Ge 4p and Se 4p. A shell may have gaps between its marks, so its centre is a mean and needn't be a level. Weight in a distant band can pull a mark far out, and the centre too.", "Densities of states are of both spins, and are converged to about 5%, except beside narrow peaks and in dips. Those at the Fermi level are averaged over about 0.1 eV, so beside a steep edge they take in its tail.", "The rest of the states lies in shells that aren't named, such as most elements' outer s, or in no orbital, as between the atoms. Most metals' empty p shells aren't projected on, so their neighbours' counts and shares take in part of that weight.", "These states are calculated without spin–orbit coupling, which would split Se 4p."], "values": {"filled_shells": {"Ag 4d": {"electrons_per_atom": 9.8, "centre_eV": -3.68, "lower_mark_eV": -4.7, "upper_mark_eV": -1.9}, "Cu 3d": {"electrons_per_atom": 9.7, "centre_eV": -2.09, "lower_mark_eV": -3.7, "upper_mark_eV": -0.8}, "Ge 4s": {"electrons_per_atom": 1.4, "centre_eV": -9.74, "lower_mark_eV": -14.5, "upper_mark_eV": -5.5}, "Ge 4p": {"electrons_per_atom": 2.2, "centre_eV": null, "lower_mark_eV": null, "upper_mark_eV": -1.6}, "Se 4p": {"electrons_per_atom": 4.6, "centre_eV": -3.31, "lower_mark_eV": -5.6, "upper_mark_eV": -0.6}}, "states_at_the_fermi_level_per_eV_per_atom": 0.7, "mean_states_per_eV_per_atom_in_ranges_from_the_fermi_level": {"−1.5 to 0 eV": 0.9, "−0.3 to 0 eV": 0.75, "0 to 0.3 eV": 0.37, "0 to 1.5 eV": 0.087}, "shares_at_the_fermi_level_percent": {"Se 4p": 59, "Cu 3d": 30, "Ag 4d": 7, "Ge 4p": 1, "the rest": 3}, "states_at_the_fermi_level_per_eV_per_atom_of_its_element": {"Ag 4d": 0.37, "Cu 3d": 0.83, "Ge 4s": 0.012, "Ge 4p": 0.055, "Se 4p": 0.83}}, "structure": {"cell": {"a": 5.759, "c": 10.844}, "sites": [["Ag", "2a", 0, 0, 0], ["Cu", "4d", 0, 0.5, 0.25], ["Ge", "2b", 0, 0, 0.5], ["Se", "8i", 0.2343, 0.2343, 0.366]], "relaxed_in": "r²SCAN", "starting_structure": "a calculated one from the Alexandria database"}, "ground_state": {"method": "r²SCAN", "program": "our DFT code", "energy_above_hull_meV_per_atom": 9, "magnetic_order": "none"}, "notes_on_the_results": {"notes": ["Part of Ge 4p lies far down, among the s bands, which pull its lower mark down to −13.5 eV, and can pull its centre too, which comes out at −5.76 eV, so neither is given as a value.", "Within 1.5 eV of the Fermi level the density of states, per eV and atom and averaged over about 0.1 eV, is highest (1.50) at −1.45 eV. It stays above half of that from −2.63 to −0.78 eV, which reaches beyond those 1.5 eV. Unaveraged, it is under 0.002, as in a gap or a very light band, from about +0.48 to +1.23 eV."]}, "run_times": {"this_property": ["Our DFT code, r²SCAN single point with density of states (8 atoms, 7×7×7 k-mesh, 13×13×13 k-mesh for the density of states): 28 s on 16 vCPUs (AMD EPYC)."]}}